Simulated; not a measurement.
{"formula": "Ti5C4N", "space_group": "R-3m", "property": "surface energy and work function", "of": {"face": "(1 0 -1 10)", "termination": "Ti5C4N, with Ti5C4N at 2.15 Å beneath it as cut"}, "method": {"name": "r²SCAN on a slab", "program": "dft", "known_error": "In our r²SCAN tests, work functions were 0.2 eV too low on average and up to 0.7 (37 faces of 16 crystals), and five elements' mean surface energies within 21% of measurement; compounds' are untested."}, "notes": ["The surface stress is rough: in our test on one face of a metal, it went from 0.8 to 1.9 N/m with the mesh and the thickness.", "The cut breaks 43.1 Ti–Ti (3.03 to 3.08 Å), 17.2 Ti–C (2.12 to 2.19 Å) and 4.3 Ti–N (2.17 Å) bonds per nm², for the two new faces together.", "The slab is bare and stoichiometric. A learned potential (PET-OMat) chose its cut and starting positions, from which r²SCAN relaxed it. A reconstruction may have been missed, and no other thickness was tried."], "caution": "The crystal's structure or ground state is in some doubt; see the notes after the results.", "structure": {"cell": {"a": 3.049, "c": 37.266}, "sites": [["Ti", "3a", 0, 0, 0], ["Ti", "6c", 0, 0, 0.2006], ["Ti", "6c", 0, 0, 0.3996], ["C", "6c", 0, 0, 0.1011], ["C", "6c", 0, 0, 0.2997], ["N", "3b", 0, 0, 0.5]], "relaxed_in": "r²SCAN", "starting_structure": "a calculated one, made by putting other elements into a structure from the Materials Project or the Crystallography Open Database and relaxing it with the learned potential PET-OMat", "slab": {"atoms": 50, "thickness_A": 10.8, "surface_cell": {"a": 3.05, "b": 15.22, "gamma": 90.0}}}, "values": {"surface_energy_J_per_m2": 1.67, "work_function_eV": 4.01, "tensile_surface_stress_averaged_over_directions_N_per_m": 3.6, "outer_atoms_move_out_from_slab_middle_A": {"C": 0.03, "Ti": {"least": -0.18, "greatest": -0.05}, "N": -0.06}}, "ground_state": {"method": "r²SCAN", "program": "dft", "energy_above_hull_meV_per_atom": 8, "magnetic_order": "none"}, "notes_on_the_results": {"notes": ["The remaining notes are on the crystal's structure and ground state.", "The crystal lies 8 meV per atom above another structure of this formula, one from Alexandria in space group Immm."]}, "run_times": {"this_property": ["The learned potential PET-OMat, first guess at the structure, which DFT may not use (10 atoms): 11 s on 4 vCPUs (Intel Xeon).", "The learned potential PET-OMat, screening and relaxations of candidate slabs, 3 runs (at most 112 atoms): from 29 s (1 face) to 2.0 min (14 faces) on 16 vCPUs, summing to 3.7 min.", "r²SCAN relaxation in a fixed cell, 6 runs (cell with vacuum): from 14 s (20 atoms, 84 k-points, 5 steps) to 3.3 min (80 atoms, 18 k-points, 6 steps) on 16 vCPUs, summing to 8.9 min.", "r²SCAN single point, 2 runs: 84 s (50 atoms, 72 k-points, cell with vacuum) and 97 s (10 atoms, 2,232 k-points) on 4 vCPUs.", "r²SCAN single point, 8 runs: from 10 s (20 atoms, 198 k-points, cell with vacuum) to 3.0 min (80 atoms, 45 k-points, cell with vacuum) on 16 vCPUs (AMD EPYC), summing to 11 min.", "Together these used 6.6 vCPU-hours.", "These runs were for 6 cuts of its faces together."]}}